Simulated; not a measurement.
{"formula": "RbRh(SO4)2", "space_group": "C2/m", "property": "band gap", "method": {"name": "HSE06, without phonons or spin–orbit coupling, but for the values that name the coupling", "program": "dft", "known_error": "In our tests on 13 compounds of Ru, Rh or Os without moments, to which it gave under 2.3 eV, HSE06's gap was always wider than the measured one, by 0.35 eV on average."}, "notes": ["If this gap lies between the filled and the empty d levels of Rh, excitations within that shell can absorb light far below it.", "Coordinates of k are in the reciprocal axes of the conventional cell."], "structure": {"cell": {"a": 8.006, "b": 5.197, "c": 8.217, "beta": 97.34}, "sites": [["Rb", "2a", 0, 0, 0], ["Rh", "2c", 0, 0, 0.5], ["S", "4i", 0.3811, 0, 0.6872], ["O", "4i", 0.2544, 0, 0.5396], ["O", "4i", 0.3166, 0, 0.8439], ["O", "8j", 0.0084, 0.2669, 0.3197]], "relaxed_in": "r²SCAN", "starting_structure": "a calculated one from the Open Quantum Materials Database"}, "values": {"band_gap_eV": 3.44, "gap_type": "indirect, but nearly direct", "valence_top_at": "zone-boundary point k = (0.5, 0.5, −0.5)", "conduction_bottom_at": "zone-boundary point k = (0.5, 0.5, 0)", "least_direct_gap_eV": 3.45, "least_direct_gap_at": "zone-boundary point k = (0.5, 0.5, −0.5)", "band_gap_with_spin_orbit_eV": 3.44}, "ground_state": {"method": "r²SCAN", "program": "dft", "energy_above_hull_meV_per_atom": 0, "band_gap_eV": 1.83, "magnetic_order": "none"}, "notes_on_the_results": {"notes": ["Spin–orbit coupling doesn't change the gap in r²SCAN on this structure, and so is taken not to change HSE06's.", "The remaining notes are on the crystal's structure and ground state.", "The crystal's relaxation began in space group P-1 with 12 atoms in the primitive cell, and ended within 0.03 Å of the higher symmetry of space group C2/m."]}, "run_times": {"this_property": ["HSE06 single point with band energies (12 atoms, 60 k-points, bands at 7 k-points): 31 s on 16 vCPUs (Intel Xeon).", "r²SCAN+SOC single point with band energies (12 atoms, 60 k-points, with a search for the band edges over many further k-points): 22 s on 16 vCPUs (Intel Xeon).", "Together these used 14 vCPU-minutes.", "Of these, the runs added for a study of the band edges with spin–orbit coupling (methods run: r²SCAN+SOC) used 5.9 vCPU-minutes.", "A calculation may also rest on runs that weren't added for it."]}}